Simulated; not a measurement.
{"defect": "interstitial Ga", "place": "2.3 Å into the amorphous SiO₂ from interface 2, amorphous InGaZnO₄ over amorphous SiO₂", "stack": "amorphous SiO₂ on amorphous InGaZnO₄ (model 2)", "series": ["interstitial Ga in a stack of amorphous SiO₂ on amorphous InGaZnO₄ (model 2), by its depth at interface 2, amorphous InGaZnO₄ over amorphous SiO₂"], "model": "The clean cell has 245 atoms and is 11.0 × 11.0 Å in the plane. It repeats 14 Å of amorphous InGaZnO₄ and 13 Å of amorphous SiO₂, with no vacuum. The periodic stack has 14 Å of amorphous InGaZnO₄ and 13 Å of amorphous SiO₂, with two abrupt interfaces and no hydrogen. Both glasses were melted and quenched together, with walls to keep their cations from mixing, on the learned potential NEP89, and then annealed on the learned potential PET-MAD, while a restraint kept the layers from polarising along the normal. This one was chosen from 8 that r²SCAN relaxed, by their energies, gaps, built-in fields and odd coordinations. r²SCAN aged it by keeping whichever of 280 local disturbances lowered it, and relaxed its atoms and its period at a fixed area. It is one model of many possible local structures.", "method": "Plane-wave PAW DFT in our DFT code, with waves that fade out about a cutoff of 510 eV and end at 561, the one k-point (¼, ¼, ¼) and 0.01 eV of Gaussian smearing. The meta-GGA r²SCAN and the screened hybrid HSE06 each relaxed all the atoms, at a fixed lattice. The learned potential PET-MAD, which knows no charge, relaxed 113 starts near this site and proposed 32 forms. Rough neutral single points, and then the relaxed states' orbitals, suggested which charges could be stable with the Fermi level between about -0.7 and 4.2 eV on HSE06's scale below. No charge past ±4 was tried, nor past ±2 in a cell that differs from the clean one only by an O atom or an added H. r²SCAN relaxed the likeliest forms, and some that were built by rule, with the charge +3, +2, +1 or 0. In each charge that it held, it also relaxed any new form among the lowest two that another learned potential found from those forms and 32 or more distortions. That search had two rounds, whose starts and forms are counted together, repeats included. The second had more and other distortions, and handed up to twice as many forms to r²SCAN. In the end, in the model of the images, one Gaussian and its dipole were replaced, unless that gave a lower energy, by three Gaussian charges of either sign, at the defect's centre and 4 Å above and below it, which add up to its own and are fitted to the far atoms' potential. The forms were then ranked again. HSE06 relaxed the lowest of them and further starts, with the charge +3, +2 or +1. Each charge's lowest state was then solved again, in every functional, with a free spin and a search for lower electronic states. A charge counts only if it stays at the defect. Its periodic images are removed by this study's own solution of Komsa and Pasquarello's model, with a Gaussian charge and a fitted dipole between layers of calculated permittivity, lined up at the far atoms. As a check, HSE06 relaxed each state again in a cell of twice the area, without that search. A layer's band edges are calculated apart, in the same functional on a k-mesh, and lined up by the potential at its inner atoms. They are the bulk material's, and lack a thin layer's confinement, though a monolayer's are those of the lone sheet. A crystal's have r²SCAN's shift from spin–orbit coupling, which nothing else has, and a glass's lie in the tails of its bands. No energy has vibrations or temperature.", "known_errors": "Against 10 measured levels of dangling bonds at Si and SiC under SiO₂, HSE06 was 0.58 eV off on average (28% of the gap). That failed our check, as it did no better between like cases than predicting no change. On Si its +1/0 levels were on average 0.31 eV too low (28%), and its 0/−1 levels 0.13 eV too high (12%). On SiC those of a C adatom over a second-layer C, which may not be the measured centre, were 2.01 eV too high (62%). Against 46 measured levels of main-group defects in bulk crystals, placed in the middle of such stacks' channels, HSE06 gave a value for 43, and was 0.13 eV off on average (7% of the gap). That missed our marks, but beat predicting no change between like cases. Against 24 measured levels of transition metals placed likewise, HSE06 was 0.18 eV off on average (13% of the gap). That passed our check. Against 9 measured levels in insulators, which are less surely assigned, HSE06 gave a value for 7, and was 0.54 eV off on average (8% of the insulator's calculated gap), mostly too low. That missed our marks, but beat predicting no change between like cases. Against 36 measured valence offsets at insulators, HSE06 was 0.73 eV off on average (36% of their size), mostly too low. That missed our marks, but beat predicting no change between like cases. HSE06's isotropic hyperfine couplings were a median of 22% from 9 measured ones. That missed our marks, but beat predicting no change between like cases. This stack's HSE06 barrier for holes from amorphous InGaZnO₄ into amorphous SiO₂, as a mean over its interfaces, is 0.48 eV (30%) under one laboratory's measurement. A 4×4 k-mesh moved r²SCAN's formation energies of seven defects by up to 0.03 eV (about 1%) in a stack on Si that is 12 Å wide, and a Si vacancy's by 0.18 eV (about 5%) in one of 11 Å. The search for forms had one round unless the method says two, and it can miss a lower one, above all in a glass. After one round, a harder search put some charge over 0.1 eV lower in r²SCAN in 18 of 70 random defects, by 0.55 eV on average (19% of those formation energies) and up to 1.3. After two, a third round did so in 8 of 50 others, by 0.47 eV on average (23% of those formation energies) and up to 1.0. A state with fewer than two unpaired electrons had our DFT code's light search for lower electronic states, and its standard one lowered none of 180 such states. In 139 defects, VASP's r²SCAN levels on the same structures differed by 0.02 eV on average (0.8% of the first layer's HSE06 gap).", "notes": ["In charge +1 the atoms ended in different forms in HSE06 and r²SCAN, so part of their difference is one of structure.", "A cell of twice the area moves HSE06's energy of charge +3 by +0.38 eV, so the values aren't converged to better than that.", "The defect may have further levels in its own layer's wider gap, since a charge whose orbital lies in the bands of amorphous InGaZnO₄ can't be kept on it here.", "In charge +3 it lies 1.5 Å into the amorphous InGaZnO₄ from interface 2, amorphous InGaZnO₄ over amorphous SiO₂.", "In charge +2 it lies 0.1 Å into the amorphous InGaZnO₄ from interface 2, amorphous InGaZnO₄ over amorphous SiO₂.", "At a level outside the gap of amorphous InGaZnO₄, one of the two charges would in time give its carrier to those bands. It stays at the defect here, since this thin cell's gap is wider or its own atoms hold it."], "conventions": "Edges, levels and orbitals count from each functional's own valence edge of amorphous InGaZnO₄, where that layer comes nearest to the defect. A formation energy has the Fermi level there, and exchanges atoms with α-Ga. A solid element has its r²SCAN structure, a dense k-mesh, and no spin unless it's Cr, Mn, Fe, Co or Ni. A hybrid's energy for a metal is a doubtful zero, as the program often warned there of an unstable state, and its search lowered Co and Ni by 0.1 to 0.3 eV an atom. Atoms keep their numbers in the clean stack. The near atoms' places count from the defect's centre, with z across the layers. Each is at its periodic image nearest that, so a bond may cross the cell's edge. An IAO charge is an atom's charge in our DFT code's intrinsic atomic orbitals. A distortion includes any shift of whole layers against each other, which so small a cell can exaggerate.", "band_edges_eV": {"HSE06": {"amorphous InGaZnO₄": {"valence": 0.0, "conduction": 2.62}, "amorphous SiO₂": {"valence": -0.85, "conduction": 6.62}}, "HISS": {"amorphous InGaZnO₄": {"valence": 0.0, "conduction": 3.55}, "amorphous SiO₂": {"valence": -1.0, "conduction": 7.54}}, "TASK": {"amorphous InGaZnO₄": {"valence": 0.0, "conduction": 2.47}, "amorphous SiO₂": {"valence": -1.07, "conduction": 7.43}}, "r²SCAN": {"amorphous InGaZnO₄": {"valence": 0.0, "conduction": 1.51}, "amorphous SiO₂": {"valence": -0.83, "conduction": 5.53}}}, "lowest held charges as the Fermi level rises through the gap of amorphous InGaZnO₄": {"HSE06": ["+3", "+1"], "HISS": ["+3", "+1"], "TASK": ["+3", "+1"], "r²SCAN": ["+3"]}, "charge_transition_levels": [{"charges": "+3/+2", "eV": {"HSE06": 3.53, "HISS": 4.12, "TASK": 2.43, "r²SCAN": 2.61}, "against amorphous InGaZnO₄": {"over the conduction edge": ["HSE06", "HISS", "r²SCAN"], "in the gap": ["TASK"]}, "in_HSE06": {"both_charges_can_be_the_lowest": false, "mass_weighted_distortion_angstrom_root_u": 27.5, "note": "The two charges differ in their bonds, so the distortion and any relaxation energy include that rebonding, which may have a barrier.", "from the edges of amorphous InGaZnO₄, eV": {"over_valence": 3.53, "under_conduction": -0.9}, "from the edges of amorphous SiO₂, eV": {"over_valence": 4.38, "under_conduction": 3.09}, "at the fixed atoms of charge +2": {"vertical_level_eV": 0.16, "relaxation_energy_eV": 3.37}, "eV in a cell of twice the area": 3.19}}, {"charges": "+3/+1", "eV": {"HSE06": 2.61, "HISS": 3.14, "TASK": 1.81, "r²SCAN": 1.77}, "against amorphous InGaZnO₄": {"in the gap": ["HSE06", "HISS", "TASK"], "over the conduction edge": ["r²SCAN"]}, "in_HSE06": {"both_charges_can_be_the_lowest": true, "mass_weighted_distortion_angstrom_root_u": 40.4, "note": "The two charges differ in their bonds, so the distortion and any relaxation energy include that rebonding, which may have a barrier.", "from the edges of amorphous InGaZnO₄, eV": {"over_valence": 2.61, "under_conduction": 0.02}, "from the edges of amorphous SiO₂, eV": {"over_valence": 3.46, "under_conduction": 4.01}, "eV in a cell of twice the area": 2.41}}, {"charges": "+2/+1", "eV": {"HSE06": 1.69, "HISS": 2.15, "TASK": 1.2, "r²SCAN": 0.94}, "against amorphous InGaZnO₄": {"in the gap": ["HSE06", "HISS", "TASK", "r²SCAN"]}, "in_HSE06": {"both_charges_can_be_the_lowest": false, "mass_weighted_distortion_angstrom_root_u": 22.6, "note": "The two charges differ in their bonds, so the distortion and any relaxation energy include that rebonding, which may have a barrier.", "from the edges of amorphous InGaZnO₄, eV": {"over_valence": 1.69, "under_conduction": 0.93}, "from the edges of amorphous SiO₂, eV": {"over_valence": 2.54, "under_conduction": 4.93}, "eV in a cell of twice the area": 1.63}}], "U = E(q+1) + E(q−1) − 2E(q), in eV, by q": {"+2": {"HSE06": -1.83, "HISS": -1.97, "TASK": -1.23}}, "charge_states": [{"charge": "+3", "formation_energy_eV": {"HSE06": -7.38, "HISS": -8.85, "r²SCAN": -5.01}, "in_HSE06": {"net_spin_moment_mu_B": 0, "atoms": [{"atom": "Ga246", "bonds_angstrom": {"O219": 1.876, "O74": 1.878, "O101": 1.908, "O231": 2.031, "O223": 2.054}, "iao_charge": 1.1}, {"atom": "Ga2", "bonds_angstrom": {"O73": 1.849, "O133": 1.881, "O68": 1.96, "O225": 1.994, "O84": 2.277}, "iao_charge": 1.04, "iao_charge_in_the_clean_stack": 1.02}, {"atom": "O231", "bonds_angstrom": {"Ga10": 1.933, "Ga246": 2.031, "In39": 2.242, "In21": 2.406}, "bond_angles_degrees": [84.4, 91.3, 94.2, 117.3, 131.1, 140.9], "iao_charge": -0.81, "iao_charge_in_the_clean_stack": -0.78}, {"atom": "Ga12", "bonds_angstrom": {"O77": 1.823, "O127": 1.857, "O122": 1.864, "O86": 1.919}, "bond_angles_degrees": [89.4, 95.5, 101.9, 103.2, 121.8, 148.7], "iao_charge": 1.07, "iao_charge_in_the_clean_stack": 1.05}, {"atom": "O80", "bonds_angstrom": {"Ga1": 1.852, "Ga3": 1.896, "Zn55": 1.968}, "bond_angles_degrees": [97.1, 121.0, 128.0], "iao_charge": -0.9, "iao_charge_in_the_clean_stack": -0.8}, {"atom": "Ga16", "bonds_angstrom": {"O230": 1.829, "O239": 1.858, "O179": 1.886, "O178": 1.891}, "bond_angles_degrees": [95.2, 95.9, 103.1, 107.7, 112.7, 135.4], "iao_charge": 1.06, "iao_charge_in_the_clean_stack": 1.05}, {"atom": "O129", "bonds_angstrom": {"Ga18": 1.862, "Ga14": 1.988, "In21": 2.259}, "bond_angles_degrees": [107.5, 122.5, 130.0], "iao_charge": -0.8, "iao_charge_in_the_clean_stack": -0.81}, {"atom": "In31", "bonds_angstrom": {"O68": 2.079, "O198": 2.197, "O124": 2.231, "O217": 2.27, "O227": 2.383, "O101": 2.42}, "iao_charge": 1.28, "iao_charge_in_the_clean_stack": 1.27}], "new_bonds_angstrom": {"Ga2–O133": 1.88, "In21–O129": 2.26, "In26–O236": 2.49, "In31–O198": 2.2, "In31–O227": 2.38, "In37–O66": 2.46, "In40–O78": 2.29, "Zn55–O80": 1.97, "Zn59–O131": 2.19, "O74–Ga246": 1.88, "O100–Si161": 1.75, "O101–Ga246": 1.91, "O219–Ga246": 1.88, "O223–Ga246": 2.05, "O231–Ga246": 2.03}, "broken_bonds_angstrom": {"Ga2–O231": 2.71, "Ga12–O80": 2.68, "Ga16–O129": 2.78, "In31–O100": 2.53, "In38–O65": 2.55, "In40–O214": 2.78, "Zn55–O133": 3.03, "Zn59–O109": 2.53}, "largest_move_of_a_host_atom_angstrom": {"within 5 Å": 0.97, "beyond": 0.7}, "included_correction_for_periodic_images_eV": 0.72, "near_atoms_angstrom": {"O100": [1.86, -1.0, 0.79], "O240": [-0.02, 2.38, 0.95], "O114": [1.54, -0.81, -1.91], "Si162": [2.49, -0.51, -0.69], "O108": [-2.45, 1.5, 0.26], "O223": [-0.65, -2.07, 1.93], "O199": [-1.74, -2.41, -0.45], "O201": [0.7, -3.1, 0.05], "Si148": [-2.09, -2.16, 1.09], "Si166": [-1.6, 2.75, 0.88], "O125": [-2.94, -0.83, 1.37], "Si141": [1.04, 2.48, 2.14], "Si173": [-0.47, -3.3, -1.04], "O198": [2.49, 2.04, 1.5], "Si150": [0.77, -1.56, -3.11], "O217": [0.94, 1.27, 3.21], "O101": [1.4, -1.6, 3.06], "O232": [0.0, -2.83, -2.49], "In31": [2.91, 0.26, 2.71], "Ga246": [-0.33, -1.26, 3.79], "O74": [-1.47, 0.22, 4.03], "O124": [4.57, -0.86, 1.73], "In21": [-0.02, 1.4, 5.12], "O219": [-1.55, -2.41, 4.65], "O231": [0.72, -0.86, 5.48], "O68": [3.49, -0.33, 4.62], "O227": [4.19, 2.05, 3.62], "In39": [2.41, -2.24, 4.96], "O225": [1.97, 2.03, 5.63], "O129": [-1.6, 2.96, 5.52], "O178": [-1.11, 0.58, 6.77], "Ga2": [2.95, 0.44, 6.33], "Ga18": [-0.78, 4.63, 5.44], "Ga10": [0.18, -0.78, 7.33], "Ga14": [-3.55, 2.75, 5.85], "O84": [3.57, -1.7, 6.77], "O133": [1.63, 0.57, 7.66], "O73": [4.64, 1.03, 6.78], "Ga16": [-1.68, 1.84, 8.06], "O239": [-3.52, 1.9, 7.8], "O179": [-0.31, 3.12, 8.26], "O230": [-1.21, 0.83, 9.51], "Ga3": [2.14, -0.09, 9.4], "Zn55": [0.31, 2.09, 9.94], "O80": [2.23, 10.08], "Ga1": [3.52, 2.96, 9.75], "O127": [1.63, -0.54, 11.22], "Ga12": [3.11, 0.15, 12.11], "O77": [4.53, 1.29, 12.12], "O86": [3.91, -1.55, 12.48], "O122": [2.31, 1.17, -13.27]}}, "change of HSE06's formation energy in a cell of twice the area, eV": 0.38, "higher_forms_without_the_electronic_search": {"r²SCAN": [{"eV_higher": 0.23, "net_spin_moment_mu_B": 0, "new_bonds_angstrom": {"In21–O129": 2.31, "In31–O198": 2.18, "In31–O227": 2.33, "Zn59–O131": 2.18, "O74–Ga246": 1.83, "O100–Si161": 1.74, "O101–Ga246": 1.86, "O219–Ga246": 1.86, "O223–Ga246": 1.91}, "broken_bonds_angstrom": {"Ga16–O129": 2.8, "In31–O101": 2.62, "Zn59–O109": 2.57}}, {"eV_higher": 0.38, "net_spin_moment_mu_B": 0, "new_bonds_angstrom": {"Ga2–O133": 1.91, "In21–O129": 2.32, "In31–O227": 2.32, "Zn55–O80": 1.97, "Zn59–O131": 2.17, "O74–Ga246": 1.87, "O101–Ga246": 1.95, "O219–Ga246": 1.89, "O223–Ga246": 2.12, "O231–Ga246": 1.98}, "broken_bonds_angstrom": {"Ga2–O231": 2.72, "Ga12–O80": 2.68, "Ga16–O129": 2.63, "In31–O101": 2.69, "Zn55–O133": 3.09, "Zn59–O109": 2.57}}, {"eV_higher": 0.47, "net_spin_moment_mu_B": 0, "new_bonds_angstrom": {"Ga2–O133": 1.9, "In21–O129": 2.26, "In26–O236": 2.22, "In31–O198": 2.22, "In31–O227": 2.19, "In37–O66": 2.34, "In39–O137": 2.26, "Zn55–O80": 1.98, "Zn59–O131": 2.14, "O74–Ga246": 1.88, "O100–Si161": 1.62, "O101–Ga246": 2.02, "O219–Ga246": 1.85, "O223–Ga246": 2.07, "O231–Ga246": 1.95}, "broken_bonds_angstrom": {"Ga2–O231": 2.62, "Ga12–O80": 2.56, "Ga16–O129": 2.67, "In31–O100": 3.04, "In37–O219": 2.53, "In38–O65": 2.66, "Zn55–O133": 3.06, "O137–Si161": 3.3}}, {"eV_higher": 0.77, "net_spin_moment_mu_B": 0, "new_bonds_angstrom": {"In31–O227": 2.28, "In37–O66": 2.49, "Zn47–O70": 2.23, "Zn53–O92": 2.07, "Zn53–O139": 2.16, "Zn59–O131": 2.16, "O74–Ga246": 1.85, "O101–Ga246": 1.91, "O219–Ga246": 1.88, "O223–Ga246": 2.14, "O231–Ga246": 2.09}, "broken_bonds_angstrom": {"Ga2–O231": 3.11, "In31–O101": 2.9, "In37–O139": 2.86, "Zn53–O68": 2.51, "Zn53–O73": 3.07, "Zn59–O109": 2.72}}, {"eV_higher": 0.81, "net_spin_moment_mu_B": 0, "new_bonds_angstrom": {"In21–O129": 2.41, "In31–O198": 2.3, "In31–O227": 2.3, "Zn59–O131": 2.19, "O74–Ga246": 1.81, "O101–Ga246": 1.89, "O219–Ga246": 1.86, "O223–Ga246": 1.95}, "broken_bonds_angstrom": {"Ga16–O129": 2.64, "In31–O101": 2.88, "Zn59–O109": 2.63}}, {"eV_higher": 0.88, "net_spin_moment_mu_B": 0, "new_bonds_angstrom": {"In31–O227": 2.27, "In37–O66": 2.49, "Zn59–O131": 2.16, "O74–Ga246": 1.81, "O101–Ga246": 1.9, "O219–Ga246": 1.86, "O223–Ga246": 1.92}, "broken_bonds_angstrom": {"In31–O101": 3.01, "Zn59–O109": 2.76}}, {"eV_higher": 1.19, "net_spin_moment_mu_B": 0, "new_bonds_angstrom": {"Ga2–O133": 1.92, "In21–O101": 2.24, "In31–O196": 2.42, "In31–O227": 2.14, "In35–O217": 2.28, "In37–O66": 2.41, "In39–O137": 2.46, "Zn42–O94": 2.12, "Zn47–O70": 2.08, "Zn55–O80": 2.0, "Zn59–O131": 2.2, "O74–Ga246": 1.93, "O100–Si161": 1.61, "O101–Ga246": 1.91, "O219–Ga246": 1.96, "O223–Ga246": 2.12, "O231–Ga246": 2.03}, "broken_bonds_angstrom": {"Ga2–O231": 2.75, "Ga12–O80": 2.62, "Ga16–O129": 2.47, "In21–O231": 2.88, "In24–O77": 2.6, "In31–O100": 3.0, "In31–O217": 3.71, "In35–O94": 3.29, "In39–O101": 3.5, "Zn42–O137": 3.18, "Zn55–O133": 3.12, "O101–Si161": 3.19}}, {"eV_higher": 1.78, "net_spin_moment_mu_B": 0, "new_bonds_angstrom": {"In31–O227": 2.16, "Zn47–O70": 2.23, "Zn59–O131": 2.16, "O74–Ga246": 1.89, "O100–Ga246": 2.0, "O101–Ga246": 1.94, "O217–Ga246": 1.97, "O223–Ga246": 2.23}, "broken_bonds_angstrom": {"In31–O101": 2.83, "In37–O74": 2.87, "Zn59–O109": 2.75}}, {"eV_higher": 1.82, "net_spin_moment_mu_B": 0, "new_bonds_angstrom": {"In31–O227": 2.12, "Zn47–O70": 2.21, "Zn53–O139": 2.27, "Zn59–O131": 2.16, "O74–Ga246": 1.88, "O100–Ga246": 1.95, "O101–Ga246": 1.9, "O217–Ga246": 1.93}, "broken_bonds_angstrom": {"In31–O101": 3.07, "In37–O74": 3.1, "In37–O139": 2.76, "Zn59–O109": 2.83}}]}}, {"charge": "+2", "formation_energy_eV": {"HSE06": -3.85, "HISS": -4.73, "r²SCAN": -2.4}, "in_HSE06": {"net_spin_moment_mu_B": 1, "atoms": [{"atom": "Ga246", "bonds_angstrom": {"O74": 1.961, "O217": 1.99, "O101": 2.002}, "bond_angles_degrees": [83.9, 93.8, 115.0], "iao_charge": 0.8}, {"atom": "In31", "bonds_angstrom": {"O100": 2.082, "O68": 2.104, "O124": 2.136, "O227": 2.197, "O217": 2.278, "O198": 2.416}, "iao_charge": 1.23, "iao_charge_in_the_clean_stack": 1.27}, {"atom": "O101", "bonds_angstrom": {"Si161": 1.649, "Ga246": 2.002, "In39": 2.331}, "bond_angles_degrees": [103.9, 115.5, 133.3], "iao_charge": -0.84, "iao_charge_in_the_clean_stack": -0.89}, {"atom": "Zn59", "bonds_angstrom": {"O71": 1.974, "O119": 1.982, "O86": 2.124, "O131": 2.242}, "bond_angles_degrees": [75.9, 109.2, 110.3, 112.4, 119.7, 125.4], "iao_charge": 1.53, "iao_charge_in_the_clean_stack": 1.53}, {"atom": "O109", "bonds_angstrom": {"Ga3": 1.869, "In25": 2.149, "In38": 2.179}, "bond_angles_degrees": [94.4, 122.4, 137.5], "iao_charge": -0.84, "iao_charge_in_the_clean_stack": -0.9}], "new_bonds_angstrom": {"In31–O227": 2.2, "Zn59–O131": 2.24, "O74–Ga246": 1.96, "O101–Ga246": 2.0, "O217–Ga246": 1.99}, "broken_bonds_angstrom": {"In31–O101": 2.96, "Zn59–O109": 2.71}, "largest_move_of_a_host_atom_angstrom": {"within 5 Å": 0.62, "beyond": 0.59}, "hirshfeld_spins": {"Ga246": 0.55}, "hyperfine_couplings_MHz": [{"atom": "Ga246", "isotope": "Ga-69", "isotropic": 6110.4, "principal_values": [6035.6, 6042.5, 6253.2]}, {"atom": "O74", "isotope": "O-17", "isotropic": -84.3, "principal_values": [-108.5, -72.3, -72.1]}, {"atom": "O101", "isotope": "O-17", "isotropic": -59.8, "principal_values": [-81.7, -48.9, -48.7]}, {"atom": "O217", "isotope": "O-17", "isotropic": -35.2, "principal_values": [-46.3, -29.8, -29.5]}], "localised_orbitals": [{"eV": 0.9, "spin": "up", "filling": 1.0, "share_on_the_near_atoms": 0.9, "largest_shares": {"Ga246": 0.51, "O74": 0.09}}, {"eV": 3.3, "spin": "down", "filling": 0.0, "share_on_the_near_atoms": 0.41, "largest_shares": {"Ga246": 0.23, "O74": 0.04}}], "included_correction_for_periodic_images_eV": 0.31, "near_atoms_angstrom": {"O100": [2.07, -0.2, 0.7], "Ga246": [-0.07, -0.31, 2.36], "O114": [1.68, -0.51, -1.98], "O108": [-2.26, 1.41, 0.4], "O240": [0.04, 2.49, 1.09], "Si162": [2.65, -0.03, -0.8], "O199": [-1.72, -2.61, -0.35], "O201": [0.79, -3.06, 0.29], "O125": [-2.79, -0.98, 1.44], "Si166": [-1.56, 2.78, 0.93], "O217": [1.17, 1.09, 3.03], "Si173": [-0.32, -3.31, -0.89], "Si150": [0.9, -1.45, -3.03], "O232": [0.25, -2.71, -2.24], "Si148": [-2.24, -2.48, 1.16], "Si141": [1.21, 2.53, 2.16], "O101": [1.16, -1.82, 2.83], "Si161": [0.64, -3.07, 1.9], "O223": [-0.99, -2.93, 2.13], "O198": [2.62, 2.42, 1.41], "In31": [3.2, 0.28, 2.37], "O74": [-1.22, 0.31, 3.82], "O124": [4.77, -0.95, 1.61], "O68": [3.44, -0.61, 4.26], "In39": [2.27, -2.42, 4.79], "O227": [4.31, 1.8, 3.52], "In38": [3.49, -2.58, 8.69], "Ga3": [2.19, -0.05, 9.57], "In25": [-5.29, 0.48, 8.41], "O109": [3.96, -0.51, 9.16], "O119": [-4.49, 0.21, 10.44], "O71": [5.36, -2.77, 9.67], "Zn59": [-5.38, -1.43, 11.1], "O86": [3.95, -1.48, 12.41], "O131": [-4.51, -2.06, 13.06]}}, "change of HSE06's formation energy in a cell of twice the area, eV": 0.04, "higher_forms_without_the_electronic_search": {"HSE06": [{"eV_higher": 0.1, "net_spin_moment_mu_B": 1, "new_bonds_angstrom": {"In31–O227": 2.12, "Zn59–O131": 2.26, "O100–Ga246": 1.91, "O101–Ga246": 1.95, "O217–Ga246": 1.97}, "broken_bonds_angstrom": {"In31–O101": 3.05, "Zn59–O109": 2.63}}], "r²SCAN": [{"eV_higher": 0.1, "net_spin_moment_mu_B": 1, "new_bonds_angstrom": {"In31–O227": 2.13, "Zn47–O70": 2.28, "O100–Ga246": 1.92, "O101–Ga246": 1.97, "O217–Ga246": 1.97}, "broken_bonds_angstrom": {"In31–O101": 3.0, "Zn59–O109": 2.64}}]}}, {"charge": "+1", "formation_energy_eV": {"HSE06": -2.16, "HISS": -2.58, "r²SCAN": -1.46}, "in_HSE06": {"net_spin_moment_mu_B": 0, "atoms": [{"atom": "Ga246", "bonds_angstrom": {"O100": 2.049}, "iao_charge": 0.52}], "new_bonds_angstrom": {"O100–Ga246": 2.05}, "largest_move_of_a_host_atom_angstrom": {"within 5 Å": 0.19, "beyond": 0.16}, "localised_orbitals": [{"eV": 0.01, "spin": "both", "filling": 1.0, "share_on_the_near_atoms": 0.93, "largest_shares": {"Ga246": 0.57, "O100": 0.15}}, {"eV": 5.3, "spin": "both", "filling": 0.0, "share_on_the_near_atoms": 0.56, "largest_shares": {"Ga246": 0.35}}], "included_correction_for_periodic_images_eV": 0.15, "near_atoms_angstrom": {"Ga246": [0.0, 0.0, 0.0], "O100": [2.0, -0.15, 0.4], "O240": [0.0, 2.34, 1.02], "O108": [-2.38, 1.52, 0.36], "O114": [1.81, -0.39, -2.21], "Si162": [2.8, 0.03, -1.01], "O199": [-1.62, -2.62, -0.27], "O201": [0.9, -3.02, 0.31], "O125": [-2.76, -0.91, 1.41], "O217": [1.17, 1.02, 2.98], "Si166": [-1.58, 2.81, 0.94], "Si173": [-0.23, -3.28, -0.84], "Si141": [1.2, 2.39, 2.1], "O232": [0.34, -2.6, -2.17], "Si148": [-2.1, -2.39, 1.26], "Si150": [0.95, -1.44, -3.09], "O223": [-0.79, -2.69, 2.21]}}, "change of HSE06's formation energy in a cell of twice the area, eV": -0.02, "higher_forms_without_the_electronic_search": {"r²SCAN": [{"eV_higher": 0.38, "net_spin_moment_mu_B": 0, "new_bonds_angstrom": {"In26–O73": 2.29, "In31–O227": 2.27, "Zn47–O70": 2.2, "Zn53–O92": 2.12, "Zn53–O139": 2.14, "O74–Ga246": 1.83, "O101–Ga246": 1.9, "O219–Ga246": 1.91, "O231–Ga246": 1.94}, "broken_bonds_angstrom": {"Ga2–O231": 2.87, "In21–O231": 2.59, "In31–O101": 2.96, "Zn53–O68": 2.5, "Zn53–O73": 2.81, "Zn59–O109": 2.62}}, {"eV_higher": 0.46, "net_spin_moment_mu_B": 0, "new_bonds_angstrom": {"In39–Ga246": 2.83, "O74–Ga246": 2.01, "O219–Ga246": 1.93, "O223–Ga246": 2.08}}, {"eV_higher": 0.53, "net_spin_moment_mu_B": 0, "new_bonds_angstrom": {"In31–O227": 2.11, "In31–Ga246": 2.45, "O100–Ga246": 1.8, "O101–Ga246": 1.89, "O217–Ga246": 1.92}, "broken_bonds_angstrom": {"In31–O100": 3.72, "In31–O101": 3.42, "In31–O217": 3.22}}]}}], "charges_tried_and_not_held": {"r²SCAN": {"0": "an electron lay in the stack's own empty states, wholly or in part"}}, "agreement_of_the_functionals": {"formation_energies_of_one_sign": "3 of 3"}, "run_times": ["r²SCAN relaxation in our DFT code, 30 runs (245 to 246 atoms): 64 to 2,358 s each on 16 vCPUs (AMD EPYC, AMD EPYC 9755, Intel Xeon, Intel Xeon 6975P-C).", "search of the defect's forms with the learned potential PET-MAD, 2 runs (246 atoms): 499 to 740 s each on 16 vCPUs (AMD EPYC).", "r²SCAN single point with a search for lower states in our DFT code, 5 runs (245 to 246 atoms): 119 to 649 s each on 16 vCPUs (AMD EPYC, Intel Xeon, Intel Xeon Platinum 8488C).", "r²SCAN rough single points on the proposed forms in our DFT code, 8 runs (246 atoms): 103 to 277 s each on 16 vCPUs (AMD EPYC, Intel Xeon, Intel Xeon 6975P-C).", "relaxations with a learned potential, and not DFT, 6 runs (246 atoms): 10 to 17 s each on one shared H100.", "HSE06 relaxation in our DFT code (245 atoms): 499 s on 16 vCPUs (AMD EPYC).", "HSE06 single point with a search for lower states in our DFT code (245 atoms): 36 s on one H200.", "HSE06 relaxation in our DFT code, 7 runs (246 to 491 atoms): 20 to 102 s each on one H100.", "HSE06 single point with a search for lower states in our DFT code, 6 runs (246 atoms): 649 to 7,731 s each on 32 vCPUs (AMD EPYC, Intel Xeon).", "HISS single point with a search for lower states in our DFT code, 3 runs (246 atoms): 834 to 1,234 s each on 32 vCPUs (AMD EPYC, Intel Xeon).", "HISS single point with a search for lower states in our DFT code (245 atoms): 61 s on one H200.", "TASK single point with a search for lower states in our DFT code, 4 runs (245 to 246 atoms): 170 to 454 s each on 16 vCPUs (AMD EPYC, Intel Xeon).", "HSE06 relaxation in our DFT code (490 atoms): 28 s on one H200."]}